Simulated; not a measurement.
{"formula": "CaBiF6", "space_group": "C2/m", "property": "magnetic moments under pressure", "method": {"name": "r²SCAN+rVV10, from cells of slightly less and more volume with the shape and atoms relaxed, at 0 K", "program": "dft", "known_error": "In our tests of r²SCAN on three strongly magnetic metals, the net moment's fall with pressure was within 12% of the measured one in two of them, but three times too small in YFe₂, and in 29 crystals whose d ln m/d ln V was 1 or more, another meta-GGA found no magnetic order in half, and typically differed by a factor of two in the rest."}, "notes": ["Its molecules, chains or layers are only weakly bound to one another, so the modulus, and any slope per GPa, is rough.", "The values leave out spin–orbit coupling.", "The remaining notes are on the crystal's structure and ground state.", "Without a U, r²SCAN+rVV10 can turn an insulating oxide or halide with moments into a metal.", "r²SCAN+rVV10 can give a metal moments that are too large, or that the real one lacks, and can choose the wrong order."], "caution": "Some of these results are doubtful; see the notes after them.", "structure": {"cell": {"a": 5.581, "b": 8.198, "c": 5.567, "beta": 100.93}, "sites": [["Ca", "2a", 0, 0, 0], ["Bi", "2d", 0, 0.5, 0.5], ["F", "4i", 0.2246, 0, 0.7148], ["F", "8j", 0.2172, 0.3358, 0.7522]], "relaxed_in": "r²SCAN+rVV10", "starting_structure": "a calculated one from the Alexandria database"}, "values": {"log_moment_slope_with_log_volume": 0.12, "hydrostatic_bulk_modulus_GPa": 24.9}, "ground_state": {"method": "r²SCAN+rVV10", "program": "dft", "energy_above_hull_meV_per_atom": 148, "magnetic_order": "ferromagnetic", "kind_of_order_is_decided_in_this_method": false}, "notes_on_the_results": {"notes": ["With 2% less and more volume (steps of 0.02 in ln V), and the shape and atoms relaxed, in the same magnetic order, the pressure changes by +0.52 and −0.47 GPa, which is a bulk modulus of 24.9 GPa. Each 1% of volume changes a by 0.22%, b by 0.64% and c by 0.18%, and the angles too.", "The integral of the spin density's size, which is 0.14 μB per atom, changes by −0.30% when squeezed and by +0.18% when stretched, so d ln m/d ln V is 0.12. The net moment changes by −0.003 and +0.001 μB per formula unit.", "In this method a strain lowers the structure's energy, so it is mechanically unstable, and these results are for it with its symmetry kept.", "The remaining notes are on the crystal's structure and ground state.", "Another structure of this formula, one from the Materials Project in space group R-3, lies 38 meV per atom below the crystal.", "The magnetic order is undecided, since a rougher run with opposed spins, which are slight within the atomic spheres, ended near or below parallel spins and wasn't followed up.", "By the formula's charges, its Bi has a partly filled s shell, so in the real crystal those ions may split into two valences, and have no moments. In our tests the lowest forms of BaBiO₃, SrBiO₃ and BiO₂ had two Bi sites and no moments."]}, "run_times": {"this_property": ["r²SCAN+rVV10 relaxation in a fixed cell, 7 runs (8 atoms, 720 k-points, spin-polarised): from 21 s (1 step) to 68 s (5 steps) on 16 vCPUs, summing to 5.2 min."]}}